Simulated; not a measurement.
{"formula": "AuSn3", "space_group": "I-42m", "property": "plasma frequency and Fermi velocity", "method": {"name": "r²SCAN", "program": "The DFT code and BoltzTraP2 26.3.1", "known_error": "In our tests on 28 metals, its plasma frequencies missed the measured ones by 13% in the median and were mostly too high, most of all in the magnets Fe and FeSn, at 1.7 and 2.6 times the measured."}, "notes": ["BoltzTraP2 interpolated the bands from 357 irreducible k-points. The sums over the Fermi surface are at 300 K, without spin–orbit coupling. The plasma frequency is Drude's, unscreened. All electrons are taken to have one mean free path λ, which isn't calculated. Correlations that make electrons heavier are left out.", "The remaining notes are on the crystal's structure and ground state.", "r²SCAN puts grey tin, the reference for Sn, about 0.1 eV per atom too far below white tin, the metal (against the real difference in Mehl et al., arXiv:2010.07168). So a metal's formation energy can be about 0.1 eV too high for each Sn atom, as our fit to measured intermetallics also finds, with a wide scatter. That changes its energy above the hull only where elemental Sn is a competing phase."], "caution": "The crystal's structure or ground state is in some doubt; see the notes after the results.", "values": {"plasma_frequency_eV": 4.02, "rms_fermi_velocity_1e5_m_per_s": 6.14, "resistivity_times_mean_free_path_1e-16_ohm_m2": 20.7, "lowest_plasma_frequency_eV": 3.09, "highest_plasma_frequency_eV": 5.42, "resistivity_times_mean_free_path_along_best_axis_1e-16_ohm_m2": 12.5, "resistivity_times_mean_free_path_along_worst_axis_1e-16_ohm_m2": 31.0}, "structure": {"cell": {"a": 11.816, "c": 5.708}, "sites": [["Au", "8f", 0.2939, 0, 0], ["Sn", "8g", 0.3607, 0, 0.5], ["Sn", "8i", 0.0921, 0.0921, 0.267], ["Sn", "8i", 0.2199, 0.2199, 0.8831]], "relaxed_in": "r²SCAN", "starting_structure": "a calculated one from the Alexandria database"}, "ground_state": {"method": "r²SCAN", "program": "dft", "energy_above_hull_meV_per_atom": 121, "magnetic_order": "none"}, "notes_on_the_results": {"notes": ["The plasma frequency is 3.09 eV in the ab plane and 5.42 along c, with a root mean square of 4.02. On their own k-mesh, these sums have 0.41 states per eV and atom at the Fermi level.", "The resistivity times λ is 31.0 × 10⁻¹⁶ Ω m² in the ab plane and 12.5 along c, with a harmonic mean of 20.7.", "The remaining notes are on the crystal's structure and ground state.", "The crystal's relaxation moved far from the starting structure."]}, "run_times": {"this_property": ["r²SCAN single point with band energies, 7 runs (16 atoms, 160 k-points): from 20 s (bands at 29 k-points) to 4.1 min (bands at 320 k-points) on 16 vCPUs, summing to 11 min.", "BoltzTraP2, band interpolation and Boltzmann transport, 4 runs (16 atoms, 9 bands): from 6 s (29 irreducible k-points) to 7 s (78 irreducible k-points) on 4 vCPUs (AMD EPYC), summing to 25 s.", "Together these used 2.9 vCPU-hours."]}}